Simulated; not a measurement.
{"formula": "PdPtSi", "space_group": "Pnma", "property": "electric field gradients and quadrupole couplings", "method": {"name": "r²SCAN", "program": "our DFT code", "known_error": "These runs use's own PAW data, which differ from the ground state's."}, "notes": ["The gradients are for atoms at rest. Vzz is the tensor's principal value of largest size. A coupling is the size of eQVzz/h, for the isotope's tabulated quadrupole moment Q (Stone, IAEA, INDC(NDS)-0833, 2021).", "Spin–orbit coupling is left out, which can move the gradients at and beside Pt. In our tests it moved some heavy elements' by next to nothing, and Bi's in Bi₂Se₃ by over half.", "We haven't compared a gradient at Pt with measurement, so the known error doesn't cover it."], "caution": "Some of these results are doubtful; see the notes after them.", "structure": {"cell": {"a": 6.424, "b": 3.751, "c": 7.224}, "sites": [["Pd", "4c", 0.029, 0.25, 0.1544], ["Pt", "4c", 0.1401, 0.25, 0.5747], ["Si", "4c", 0.2576, 0.25, 0.8812]], "relaxed_in": "r²SCAN", "starting_structure": "a guess, made by putting other elements into another crystal's structure, and relaxing or resizing it with learned potentials"}, "values": {"sites": {"Pd": {"Vzz_1e21_V_per_m2": -3.13, "asymmetry": 0.31, "isotope": "105Pd", "quadrupole_coupling_size_MHz": 50.0, "highest_NQR_line_MHz": 14.7}, "Pt": {"Vzz_1e21_V_per_m2": -4.55, "asymmetry": 0.22, "Vzz_axis": "at 59° to its shortest bond (to Si)"}, "Si": {"Vzz_1e21_V_per_m2": -2.08, "asymmetry": 0.26}}}, "ground_state": {"method": "r²SCAN", "program": "our DFT code", "energy_above_hull_meV_per_atom": 0, "magnetic_order": "none"}, "notes_on_the_results": {"notes": ["At Pt, a coarser mesh of k-points changes the gradient by 5%.", "By Löwdin's projections in our DFT code, Pt's d orbitals hold 9.02 electrons, and dxy + dx²−y² − (dxz + dyz)/2 − dz² is 0.00, with z along the axis of Vzz. These counts move charge from anions to cations, so they compare only between sites with like neighbours, and to about 0.03 electron. A positive imbalance makes Vzz more positive, but uneven p orbitals, which aren't counted, often outweigh it.", "The gradient at Pd and Pt is what is left of large parts that cancel. In our repeats of gradients over 0.3 × 10²¹ V/m² that passed our other checks, our DFT code's and VASP's sizes differed by over a quarter at 3 of 36 sites of Pd.", "At Pd and Si, a coarser mesh of k-points may change the gradient by up to a quarter, or by 0.04 × 10²¹ V/m² where it is small."]}, "run_times": {"this_property": ["Our DFT code, r²SCAN single point with electric field gradients (12 atoms, 1,008 k-points): 1.9 min on 4 vCPUs (Intel Xeon).", "Our DFT code, r²SCAN single point with electric field gradients on a coarser k-mesh as a check (12 atoms, 500 k-points): 31 s on 4 vCPUs (Intel Xeon).", "Our DFT code, r²SCAN single point (12 atoms, 500 k-points): 40 s on 4 vCPUs (AMD EPYC).", "Together these used 12 vCPU-minutes."]}}